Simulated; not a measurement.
{"formula": "MgGa2", "space_group": "Cmmm", "property": "optical response and colour of a metal", "method": {"name": "r²SCAN", "program": "dft", "known_error": "In our tests on 21 metals, its reflectance near 633 nm missed the measured one by 4 percentage points in the median, but by 19 to 28 in copper, TiN and AuAl₂, and in an earlier test by 38 in VN."}, "notes": ["The spectrum is that of independent particles, without local fields or spin–orbit coupling. The free electrons' damping isn't calculated, but taken as 0.1 eV. The transitions between bands are smeared by 0.1 eV, and their lifetimes, which would smooth peaks and dips, are left out.", "A reflectance is a flat surface's at normal incidence, and the colour is that of its mirror reflection in daylight. They and ε are means over polarisations. The film is free-standing and has that mean ε, and the sunlight is AM1.5G. The sphere is far smaller than the wavelength, and a value for a range is a mean over photon energy.", "The lowest plasmon is taken as the first energy at which ε₁ rises through zero with an ε₂ under 2, or under 5 if that zero is sharp. The strongest peak of energy loss can lie far higher. Over 8 eV ε₁ often grazes zero, so the plasmon can be many eV wide, and another zero could have counted. Its energy hasn't been tested against measurement."], "values": {"unscreened_plasma_energy_of_free_electrons_eV": 8.96, "least_unscreened_plasma_energy_over_polarisations_eV": 8.72, "polarisation_of_plasmon_and_onset": "none, as they are those of the mean ε", "lowest_plasmon_eV": 13.53, "interband_onset_eV": null, "reflectance_percent": {"450 nm": 85, "550 nm": 87, "633 nm": 86, "650 nm": 86}, "permittivity_at_633_nm": {"ε1": -42, "ε2": 25}, "interband_ε2": {"0.5 eV": 152, "0.75 eV": 113, "1 eV": 78, "1.25 eV": 54, "1.5 eV": 38, "2 eV": 23, "3 eV": 8.7, "5 eV": 1.9}, "plasmonic_quality_−ε1/ε2_at_633_nm": 1.7, "colour_CIELAB": {"L*": 95, "a*": -1, "b*": 1, "C*": 1}, "sunlight_absorbed_by_an_opaque_piece_percent": 13, "daylight_through_a_10_nm_film_percent": 11, "width_of_hyperbolic_range_eV": 0.0, "absorption_of_a_small_sphere_in_water_um2_per_um3": {"400 to 700 nm": 4.7, "700 to 1350 nm": 1.2}, "mean_interband_ε2_from_800_to_2500_nm": 82}, "structure": {"cell": {"a": 4.13, "b": 12.656, "c": 4.143}, "sites": [["Mg", "4i", 0, 0.3403, 0], ["Ga", "2a", 0, 0, 0], ["Ga", "2c", 0.5, 0, 0.5], ["Ga", "4j", 0, 0.1711, 0.5]], "relaxed_in": "r²SCAN", "starting_structure": "a calculated one from the Alexandria database"}, "ground_state": {"method": "r²SCAN", "program": "dft", "energy_above_hull_meV_per_atom": 83, "magnetic_order": "none"}, "notes_on_the_results": {"notes": ["The free electrons' plasma energy is 8.96 eV (9.1 along a, 9.0 along b and 8.7 along c). With the transitions between bands, the lowest plasmon lies at 13.53 eV, where the mean ε₁ rises through zero and ε₂, with the free electrons' part, is 0.07.", "The mean ε₂ of the transitions between bands is already over 1 at 0.3 eV, the lowest energy that is looked at, so no onset is given. A clear window, in which it stays under 1 just above the plasmon, is looked for only where the plasmon lies under 5 eV.", "At 633 nm, depending on the polarisation, it reflects 86% along a, 88% along b and 84% along c, a contrast of 4 points.", "The absorption of a small sphere of it in water has no strong, clear peak between 0.5 and 5 eV, but rises to 52 μm² per μm³ by 5 eV. The sphere's plasmon needs ε₁ near −3.5 and a small ε₂.", "The remaining notes are on the crystal's structure and ground state.", "The crystal's relaxation began in space group P2/m with 6 atoms in the primitive cell, and ended within 0.03 Å of the higher symmetry of space group Cmmm.", "The crystal lies 83 meV per atom above another structure of this formula, a measured one (COD 1523559) in space group P6_3/mmc."]}, "run_times": {"this_property": ["r²SCAN single point with independent-particle optics (6 atoms, 576 k-points, 71 bands, k·p interpolation between the k-points): 1.9 min on 4 vCPUs (Intel Xeon)."]}}